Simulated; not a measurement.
{"formula": "CaLaPt8B2", "space_group": "P6/mmm", "property": "electric field gradients and quadrupole couplings", "method": {"name": "r²SCAN", "program": "dft", "known_error": "These runs use's own PAW data, which differ from the ground state's."}, "notes": ["The gradients are for atoms at rest. Vzz is the tensor's principal value of largest size. A coupling is the size of eQVzz/h, for the isotope's tabulated quadrupole moment Q (Stone, IAEA, INDC(NDS)-0833, 2021). A site's number counts its element's sites in the structure's order.", "Spin–orbit coupling is left out, which can move the gradients at and beside Pt. In our tests it moved some heavy elements' by next to nothing, and Bi's in Bi₂Se₃ by over half."], "caution": "Some of these results are doubtful; see the notes after them.", "values": {"sites": {"Ca": {"Vzz_1e21_V_per_m2": 2.21, "asymmetry": 0.0, "isotope": "43Ca", "quadrupole_coupling_size_MHz": 2.18, "highest_NQR_line_MHz": 0.467}, "La": {"Vzz_1e21_V_per_m2": 16.6, "asymmetry": 0.0, "isotope": "139La", "quadrupole_coupling_size_MHz": 82.7, "highest_NQR_line_MHz": 17.7}, "Pt1": {"Vzz_1e21_V_per_m2": -17.7, "asymmetry": 0.0, "Vzz_axis": "along c"}, "Pt2": {"Vzz_1e21_V_per_m2": -22.0, "asymmetry": 0.73, "Vzz_axis": "at right angles to c"}, "B": {"Vzz_1e21_V_per_m2": -0.33, "asymmetry": 0.0, "isotope": "11B", "quadrupole_coupling_size_MHz": 0.327, "highest_NQR_line_MHz": 0.164}}}, "structure": {"cell": {"a": 5.473, "c": 7.582}, "sites": [["Ca", "1a", 0, 0, 0], ["La", "1b", 0, 0, 0.5], ["Pt", "2d", "1/3", "2/3", 0.5], ["Pt", "6i", 0.5, 0, 0.1972], ["B", "2c", "1/3", "2/3", 0]], "relaxed_in": "r²SCAN", "starting_structure": "a calculated one, made by putting other elements into a structure from the Materials Project or the Crystallography Open Database and relaxing it with the learned potential PET-OMat"}, "ground_state": {"method": "r²SCAN", "program": "dft", "energy_above_hull_meV_per_atom": 0, "magnetic_order": "none"}, "notes_on_the_results": {"notes": ["By Löwdin's projections in the DFT code, Pt1's d orbitals hold 9.07 electrons, and dxy + dx²−y² − (dxz + dyz)/2 − dz² is +0.13, with z along the axis of Vzz; Pt2's d orbitals hold 8.91 electrons, and dxy + dx²−y² − (dxz + dyz)/2 − dz² is +0.16, with z along the axis of Vzz. These counts move charge from anions to cations, so they compare only between sites with like neighbours, and to about 0.03 electron. A positive imbalance makes Vzz more positive, but uneven p orbitals, which aren't counted, often outweigh it.", "The gradient at Pt1 and Pt2 is what is left of large parts that cancel.", "At Ca, La and B, a coarser mesh of k-points may change the gradient by up to a quarter, or by 0.04 × 10²¹ V/m² where it is small.", "We haven't compared a gradient at Pt1 and Pt2 with measurement, so the known error doesn't cover it."]}, "run_times": {"this_property": ["r²SCAN single point with electric field gradients (12 atoms, 1,296 k-points): 57 s on 4 vCPUs (Intel Xeon).", "r²SCAN single point with electric field gradients on a coarser k-mesh as a check (12 atoms, 567 k-points): 76 s on 4 vCPUs (Intel Xeon).", "r²SCAN single point (12 atoms, 567 k-points): 20 s on 4 vCPUs (AMD EPYC).", "Together these used 10 vCPU-minutes."]}}